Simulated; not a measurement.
{"formula": "V4Co5", "space_group": "I4/mmm", "property": "altermagnetism and spin splitting", "method": {"name": "r²SCAN", "program": "dft", "known_error": "Its classing of a given order agreed with a second analysis for all 137 antiferromagnets in our tests, so it is as sure as the calculated order and structure."}, "notes": ["The remaining notes are on the crystal's structure and ground state.", "r²SCAN puts the magnetic metals Cr, Fe and Co too low in energy beside many of their compounds, so one that has been made can seem unstable, most of all where that element is among its competing phases.", "r²SCAN can give a metal moments that are too large, or that the real one lacks, and can choose the wrong order."], "structure": {"cell": {"a": 7.528, "c": 3.691}, "sites": [["V", "8i", 0.3154, 0, 0], ["Co", "2a", 0, 0, 0], ["Co", "8h", 0.338, 0.338, 0]], "relaxed_in": "r²SCAN", "starting_structure": "a calculated one from the Open Quantum Materials Database"}, "values": {"is_altermagnet": false, "largest_spin_moment_within_a_sphere_μB": 1.25, "best_other_order_less_best_altermagnet_meV_per_magnetic_atom": -51}, "ground_state": {"method": "r²SCAN", "program": "dft", "energy_above_hull_meV_per_atom": 117, "magnetic_order": "antiferromagnetic"}, "notes_on_the_results": {"notes": ["In the calculated order, spins are parallel out to 2.44 Å, and opposed in all of the Co2–Co2 pairs at 2.63 Å and in none at 3.45 Å. That leaves out the Co atoms with smaller moments. An element's sites are numbered as they come in the structure. The real crystal's pattern can be another.", "It isn't an altermagnet, since a translation takes one spin's atoms to the other's, which makes the two spins' bands the same at every k-point. Of the orders that were searched, the best altermagnet lies 51 meV per magnetic atom higher. That compares the best order of each sort on the structure and k-points of the search's rougher runs, and so leaves out what each gains by relaxing."]}}